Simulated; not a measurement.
{"formula": "ZrNi2In5", "space_group": "I4/mmm", "property": "plasma frequency and Fermi velocity", "method": {"name": "r²SCAN", "program": "The DFT code and BoltzTraP2 26.3.1", "known_error": "In our tests on 28 metals, its plasma frequencies missed the measured ones by 13% in the median and were mostly too high, most of all in the magnets Fe and FeSn, at 1.7 and 2.6 times the measured."}, "notes": ["BoltzTraP2 interpolated the bands from 161 irreducible k-points. The sums over the Fermi surface are at 300 K, without spin–orbit coupling. The plasma frequency is Drude's, unscreened. All electrons are taken to have one mean free path λ, which isn't calculated. Correlations that make electrons heavier are left out."], "values": {"plasma_frequency_eV": 4.06, "rms_fermi_velocity_1e5_m_per_s": 5.4, "resistivity_times_mean_free_path_1e-16_ohm_m2": 17.5, "lowest_plasma_frequency_eV": 3.11, "highest_plasma_frequency_eV": 4.46, "resistivity_times_mean_free_path_along_best_axis_1e-16_ohm_m2": 14.7, "resistivity_times_mean_free_path_along_worst_axis_1e-16_ohm_m2": 28.4}, "structure": {"cell": {"a": 4.341, "c": 15.866}, "sites": [["Zr", "2a", 0, 0, 0], ["Ni", "4e", 0, 0, 0.241], ["In", "2b", 0, 0, 0.5], ["In", "8g", 0, 0.5, 0.1489]], "relaxed_in": "r²SCAN", "starting_structure": "a calculated one from the Alexandria database"}, "ground_state": {"method": "r²SCAN", "program": "dft", "energy_above_hull_meV_per_atom": 73, "magnetic_order": "none"}, "notes_on_the_results": {"notes": ["The plasma frequency is 4.46 eV in the ab plane and 3.11 along c, with a root mean square of 4.06. On their own k-mesh, these sums have 0.40 states per eV and atom at the Fermi level.", "The resistivity times λ is 14.7 × 10⁻¹⁶ Ω m² in the ab plane and 28.4 along c, with a harmonic mean of 17.5."]}, "run_times": {"this_property": ["r²SCAN single point with band energies (8 atoms, 400 k-points, bands at 60 k-points): 18 s on 4 vCPUs (Intel Xeon).", "r²SCAN single point with band energies, 2 runs (8 atoms, 400 k-points): 9 s (bands at 320 k-points) and 18 s (bands at 161 k-points) on 16 vCPUs.", "BoltzTraP2, band interpolation and Boltzmann transport, 2 runs (8 atoms, 5 bands): 3 s (60 irreducible k-points) and 3 s (161 irreducible k-points) on 4 vCPUs (AMD EPYC).", "Together these used 8.8 vCPU-minutes."]}}